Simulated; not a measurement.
{"formula": "CuGaS2", "space_group": "I-42d", "property": "the optical frequencies, with the atoms that move in each", "method": {"name": "lattice dynamics at Γ, starting from the crystal as relaxed in LDA", "program": "our DFT code", "run_in": "LDA", "as_run": ["Our DFT code calculated the vibrations at Γ by perturbation theory in LDA, for the relaxed crystal."], "in_general": "The harmonic frequencies at the zone centre of the primitive cell are calculated in the ground state's own method and magnetic order, for a metal or an insulator. They leave out the longitudinal shift, anharmonicity and the rest of the zone, so they can't show that a crystal is stable. Against 15 or more crystals' measurements, r²SCAN's and HSE06's highest frequency was typically 2 or 3% off, more if soft. Our DFT code gives the force constants, or VASP the forces on displaced atoms, from which our own scripts take them. The scripts impose the crystal's symmetry and the acoustic sum rule, and find the modes."}, "notes": ["Our DFT code calculated the vibrations at Γ by perturbation theory in LDA, for the relaxed crystal."], "structure": {"cell": {"a": 5.224, "c": 10.385}, "sites": [["Cu", "4a", 0, 0, 0], ["Ga", "4b", 0, 0, 0.5], ["S", "8d", 0.2442, 0.25, 0.125]], "relaxed_in": "LDA", "starting_structure": "a measured one from the Crystallography Open Database"}, "values": {"lowest_optical_vibration_at_Γ_in_cm⁻¹": 89, "highest_vibration_at_Γ_without_the_longitudinal_shift_in_cm⁻¹": 367}, "notes_on_the_results": {"notes": ["Optical vibrations at Γ in cm⁻¹, each with the element that has the largest share of its kinetic energy: 89 (×2, 69% Cu), 107 (47% Cu), 116 (66% Cu), 122 (×2, 61% Ga), 182 (×2, 55% Cu), 204 (61% Ga), 282 (71% S), 294 (×2, 75% S), 317 (100% S), 321 (100% S), 340 (×2, 71% S), 349 (100% S), 357 (×2, 81% S), 366 (81% S), 367 (83% S). In a polar crystal these are the transverse frequencies.", "Each element's frequency in cm⁻¹, if one of its atoms moved in every primitive cell, all in step, with the other atoms held, as a root mean square over sites and directions: Cu 153, Ga 205 and S 305. The root mean square of all the frequencies at Γ, with the three acoustic ones as zero, is 251 cm⁻¹."]}, "run_times": {"this_calculation": ["Our DFT code, LDA DFPT Γ-point phonons with their ground state (8 atoms, 147 k-points): 68 s on 4 vCPUs (AMD EPYC)."]}}